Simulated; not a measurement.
{"formula": "TlBa2InI6", "space_group": "R3", "property": "relaxed structure and formation energy", "method": {"name": "r²SCAN+rVV10", "program": "our DFT code"}, "notes": ["A learned potential took the relaxation's first steps, and DFT finished it. No distortion of lower symmetry was looked for, except any that an order of spins or orbitals brings, so the crystal may be unstable against one.", "The values with spin–orbit coupling rest on a further run, with no atom moved. All the others leave it out. In our tests on six compounds, our DFT code and VASP differed by 0.01 eV per atom on average in the coupling's effect on the formation energy.", "The hull is built from a list of measured and predicted phases of these elements, in the same method. Most of those were relaxed by a learned potential and then loosely by DFT, which in a few left the potential's cell as it was.", "Without spin–orbit coupling, which lowers free atoms of Tl, Pb, Bi and Po, the cohesive energy is too high.", "A label such as Ba1 counts that element's sites, in the structure's order.", "Our list of phases has no other structure of this formula, so none was compared.", "Without spin–orbit coupling, the gap in r²SCAN+rVV10 of a halide of Tl or Pb is typically about 10% too narrow.", "With spin–orbit coupling a gap in r²SCAN+rVV10 is usually too narrow, so it needn't be nearer the real one than the gap without."], "structure": {"cell": {"a": 8.864, "c": 22}, "sites": [["Tl", "3a", 0, 0, 0], ["Ba", "3a", 0, 0, 0.2083], ["Ba", "3a", 0, 0, 0.7082], ["In", "3a", 0, 0, 0.5005], ["I", "9b", 0.0411, 0.3691, 0.772], ["I", "9b", 0.0425, 0.6703, 0.2704]], "relaxed_in": "r²SCAN+rVV10", "before_relaxation": {"source": "a calculated one from the Alexandria database", "space_group": "R3", "cell": {"a": 8.884, "c": 23.369}, "sites": [["Tl", "3a", 0, 0, 0], ["Ba", "3a", 0, 0, 0.1992], ["Ba", "3a", 0, 0, 0.6998], ["In", "3a", 0, 0, 0.501], ["I", "9b", 0.039, 0.3637, 0.7681], ["I", "9b", 0.0415, 0.6758, 0.2672]]}}, "values": {"formation_energy_eV_per_atom": -1.411, "energy_above_hull_meV_per_atom": 96, "cohesive_energy_eV_per_atom": 3.23, "band_gap_eV": 3.25, "gap_is_direct": false, "least_direct_gap_eV": 3.37, "density_g_per_cm3": 4.51, "volume_Å3_per_atom": 49.9, "magnetic_order": "none", "formation_energy_with_spin_orbit_eV_per_atom": -1.38, "band_gap_with_spin_orbit_eV": 2.84, "least_direct_gap_with_spin_orbit_eV": 2.89, "dimensions_of_bonding": 3, "is_polar": true, "nearest_neighbours_Å": {"Ba–I": 3.41, "In–I": 3.45, "Tl–I": 3.46}, "neighbours": {"Tl": "6 I (3 at 3.46 and 3 at 3.49 Å) [TlI₆ octahedron, angles 81 to 105°]", "Ba1": "6 I (3 at 3.41 and 3 at 3.46 Å) [BaI₆ octahedron, angles 82 to 105°]", "Ba2": "6 I (3 at 3.41 and 3 at 3.47 Å) [BaI₆ octahedron, angles 81 to 104°]", "In": "6 I at 3.45 Å [InI₆ octahedron, angles 81 to 105°]", "I1": "2 Ba at 3.41 and 3.46 Å, 1 In at 3.45 Å and 1 Tl at 3.49 Å", "I2": "2 Ba at 3.41 and 3.47 Å, 1 In at 3.45 Å and 1 Tl at 3.46 Å"}, "lowest_mixture_of_other_formulas": [{"formula": "BaI2", "space_group": "Pnma", "share_of_atoms": 0.6, "formation_energy_eV_per_atom": -2.096, "structure_is_from": "the Materials Project"}, {"formula": "InI", "space_group": "Cmcm", "share_of_atoms": 0.2, "formation_energy_eV_per_atom": -0.522, "structure_is_from": "the Materials Project"}, {"formula": "TlI", "space_group": "Cmcm", "share_of_atoms": 0.2, "formation_energy_eV_per_atom": -0.724, "structure_is_from": "the Materials Project"}], "energy_above_that_mixture_meV_per_atom": 96}, "notes_on_the_results": {"notes": ["Through its 6 I, Tl shares a face with 1 Ba, edges with 3 Ba, and corners with 3 Ba and 6 In. Through its 6 I, Ba1 shares a face with 1 Tl, edges with 3 In, and corners with 3 Tl and 6 Ba (Ba–I–Ba 132 to 133°). Through its 6 I, Ba2 shares a face with 1 In, edges with 3 Tl, and corners with 6 Ba (Ba–I–Ba 132 to 133°) and 3 In. Through its 6 I, In shares a face with 1 Ba, edges with 3 Ba, and corners with 6 Tl and 3 Ba.", "The formation energy is relative to hcp Tl, bcc Ba, fcc In and solid I₂.", "No moments survive from a start with parallel spins.", "The band gap is indirect, from Γ to a point near k = (0.14, 0.43, 1). The least direct gap lies at a point near k = (0.09, 0, 0.13). Here k is in the reciprocal axes of the conventional cell."], "on_the_method": {"known_error": "On compounds with a large volume per atom in our tests, it missed measured formation enthalpies by 0.06 eV per atom and volumes by 1.7% on average. Its competing phases and elements may have used any of our builds. Put on one zero, their energies agreed within 0.13 meV per atom in nine of ten, but about one magnetic run in fifty ended in another state."}}, "run_times": {"relaxation_and_ground_state": ["The learned potential PET-MAD, first guess at the structure, which DFT may not use (10 atoms): 13 s on 4 vCPUs (Intel Xeon).", "Our DFT code, r²SCAN+rVV10 single point, 2 runs (10 atoms): 15 s (16 k-points) and 29 s (25 k-points, spin-polarised) on 4 vCPUs (Intel Xeon).", "Our DFT code, r²SCAN+rVV10 relaxation, 2 runs (10 atoms): 14 s (98 k-points, 2 steps) and 17 s (25 k-points, 7 steps) on 16 vCPUs (Intel Xeon).", "Our DFT code, r²SCAN+rVV10 single point with band energies, 3 runs (10 atoms, 25 k-points): from 13 s (bands at 30 k-points) to 25 s (bands at 44 k-points) on 16 vCPUs (Intel Xeon), summing to 56 s.", "Our DFT code, r²SCAN+rVV10 single point with band energies (10 atoms, 25 k-points, bands at 15 k-points): 48 s on 4 vCPUs (Intel Xeon).", "Our DFT code, r²SCAN+rVV10+SOC single point with band energies, 2 runs (10 atoms, 16 k-points): 18 s (bands at 12 k-points) and 29 s (with a search for the band edges over many further k-points) on 16 vCPUs (Intel Xeon).", "Together these used 43 vCPU-minutes."]}}